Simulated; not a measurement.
{"formula": "Ag4GaAl", "space_group": "P-1", "property": "orbital make-up of the electronic states", "method": {"name": "r²SCAN, with Löwdin's projections of the states", "program": "our DFT code", "known_error": "In our tests on 61 crystals, our DFT code and VASP agreed within 0.05 eV on a centre and 1 point on a share nine times in ten, but another choice of orbitals often changes a share by 10 to 60% of itself, and typically moves a centre by 0.1 eV, or by 0.3 for an early metal's d and 0.7 for a metal's p."}, "notes": ["Our DFT code projects the states on free atoms' orbitals, made orthogonal by Löwdin's method, and our own script averages over energy, so counts and shares are approximate.", "A shell's centre is the mean energy of the middle 80% of its filled states, over all its element's atoms, and its marks are the means around their 10% and 90% points. Its count includes its share of the bonds, so a formally empty shell has one too.", "Energies are from the Fermi level, and states are counted down to −12 eV, or −17 for Ga 4s, Ga 4p and Al 3p. A shell may have gaps between its marks, so its centre is a mean and needn't be a level. Weight in a distant band can pull a mark far out, and the centre too.", "Densities of states are of both spins, and are converged to about 5%, except beside narrow peaks and in dips. Those at the Fermi level are averaged over about 0.1 eV, so beside a steep edge they take in its tail.", "The rest of the states lies in shells that aren't named, such as most elements' outer s, or in no orbital, as between the atoms. Most metals' empty p shells aren't projected on, so their neighbours' counts and shares take in part of that weight."], "structure": {"cell": {"a": 5.76, "b": 6.3, "c": 6.461, "alpha": 72.17, "beta": 64.46, "gamma": 76.93}, "sites": [["Ag", "2i", 0.0628, 0.156, 0.0849], ["Ag", "2i", 0.132, 0.5096, 0.2437], ["Ag", "2i", 0.2902, 0.157, 0.5802], ["Ag", "2i", 0.3697, 0.51, 0.7502], ["Ga", "2i", 0.2183, 0.8247, 0.4123], ["Al", "2i", 0.4578, 0.8339, 0.914]], "relaxed_in": "r²SCAN", "starting_structure": "a calculated one from the Alexandria database"}, "values": {"filled_shells": {"Ag 4d": {"electrons_per_atom": 9.8, "centre_eV": -5.35, "lower_mark_eV": -6.6, "upper_mark_eV": -4.0}, "Ga 4s": {"electrons_per_atom": 1.3, "centre_eV": -6.45, "lower_mark_eV": -9.5, "upper_mark_eV": -1.3}, "Ga 4p": {"electrons_per_atom": 2.5, "centre_eV": -3.72, "lower_mark_eV": -7.4, "upper_mark_eV": -0.6}, "Al 3p": {"electrons_per_atom": 2.5, "centre_eV": -3.91, "lower_mark_eV": -7.8, "upper_mark_eV": -0.6}}, "states_at_the_fermi_level_per_eV_per_atom": 0.25, "mean_states_per_eV_per_atom_in_ranges_from_the_fermi_level": {"−1.5 to 0 eV": 0.28, "−0.3 to 0 eV": 0.26, "0 to 0.3 eV": 0.26, "0 to 1.5 eV": 0.27}, "shares_at_the_fermi_level_percent": {"Al 3p": 25, "Ga 4p": 24, "Ag 4d": 12, "Ga 4s": 6, "the rest": 33}, "states_at_the_fermi_level_per_eV_per_atom_of_its_element": {"Ag 4d": 0.045, "Ga 4s": 0.096, "Ga 4p": 0.36, "Al 3p": 0.38}}, "ground_state": {"method": "r²SCAN", "program": "our DFT code", "energy_above_hull_meV_per_atom": 48, "magnetic_order": "none"}, "notes_on_the_results": {"notes": ["Within 1.5 eV of the Fermi level the density of states, per eV and atom and averaged over about 0.1 eV, is highest (0.30) at +1.25 eV. Within 1.5 eV of the Fermi level it is lowest (0.25) at the Fermi level."]}, "run_times": {"this_property": ["Our DFT code, r²SCAN single point with density of states (12 atoms, 294 k-points, 1,716-point k-mesh for the density of states): 1.8 min on 16 vCPUs (Intel Xeon)."]}}